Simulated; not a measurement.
{"formula": "Sr2AlNbO6", "space_group": "Fm-3m", "property": "point defect", "of": {"defect": "Sm on Sr's site"}, "method": {"name": "r²SCAN supercell at one k-point, searched from several starting structures in PBEsol, corrected for its size, and set against HSE06's band edges, with the 4f electrons of Sm held in the core, as many as Sm³⁺ has", "program": "VASP 6.6.1, with our DFT code for the band edges and the permittivity, and pydefect 0.10.1 for the correction", "known_error": "This sort of defect wasn't checked systematically, but donors' levels deeper than 0.1 eV were 0.4 eV from measured ones on average, and anion vacancies' 0.6 eV; any level at which the 4f shell of Sm gains or loses an electron is missing, and so is any charge that needs one; formation energies were 0.5 eV off for Schottky and Frenkel pairs, nearly all in halides, and a like calculation of neutral oxygen vacancies was 0.8 eV off."}, "notes": ["Charges from +1 to −1 were calculated, in a supercell of 60 atoms whose images lie 9.5 Å apart. There, at one mean-value k-point, away from Γ, VASP relaxed ten defect structures with PBEsol, and then, with r²SCAN, the best at each charge that the defect held. A relaxation stops, often at its first step in the second functional, once it is predicted to gain under 4 meV more in the first or 8 meV in the second, and that gain is counted. One that runs out of steps may have up to 50 meV left. The size correction (after Kumagai and Oba) uses a static permittivity of 26.", "Only the nearest neighbours are listed, so longer bonds may be left out. In such a compound of Nb, HSE06's gap may be too wide as well as too narrow, and the levels' depths err with it. The edges' error also passes into the formation energies of charged states, and of those with a shallow or localised carrier.", "The remaining notes are on the crystal's structure and ground state.", "In a wide-gap oxide of Ti, V, Nb, Ta, Mo or W, the gap in r²SCAN is typically 0 to 15% below the measured edge of absorption, by our tests."], "caution": "Some of these results are doubtful; see the notes after them.", "structure": {"cell": {"a": 7.788}, "sites": [["Sr", "8c", 0.25, 0.25, 0.25], ["Al", "4a", 0, 0, 0], ["Nb", "4b", 0.5, 0.5, 0.5], ["O", "24e", 0.2455, 0, 0]], "relaxed_in": "r²SCAN", "starting_structure": "a calculated one from the Materials Cloud three-dimensional crystals database, as copied in the data set Massive Atomic Diversity"}, "values": {"host_band_gap_eV": 4.51, "stable_charges": [1, 0], "further_charges_may_be_stable": true, "transition_levels": [{"charges": "+1/0", "above_valence_band_eV": null, "below_conduction_band_eV": null}], "formation_energy_with_fermi_level_at_valence_band_top_eV": {"+1": -3.01, "0": null}, "formation_energy_with_fermi_level_in_mid_gap_eV": -0.75, "growth_for_these_energies": {"favours_the_defect": "most", "chemical_potentials_from_elements_at_0_K_eV": {"Sm": -2.81, "Sr": -2.14}, "in_equilibrium_with": ["solid SmAlO₃ from the Materials Project", "solid Sm₃NbO₇ from the Materials Project", "solid SrNb₂O₄ from the Materials Project"]}}, "ground_state": {"method": "r²SCAN", "program": "our DFT code", "energy_above_hull_meV_per_atom": 0, "magnetic_order": "none"}, "notes_on_the_results": {"notes": ["Aligned by the mean electrostatic potential, HSE06's valence-band top lies 0.76 eV below r²SCAN's, and its conduction-band bottom 0.31 eV above r²SCAN's, whose gap is 3.44 eV with the supercell's settings. Unless it is said below, a deep level stays put while those edges move, so its depth changes by that edge's shift.", "The level (+1/0) isn't settled: at a charge of 0, not every starting structure settled in the search for a distortion that traps its electron. It isn't known whether the defect can turn negative.", "At a charge of +1, it has 12 O at 2.63 to 2.74 Å, where Sr had 12 O at 2.75 Å.", "The 4f electrons of Sm are held in the core, so any band edge, level or trapping that they would bring is left out. At a charge of −1 the extra electrons spread widely from each of the search's usual starting structures that settled in PBEsol, whose conduction band lies too low. So four distorted starting structures were relaxed again at a k-point where that band lies 0.05 eV higher. None gave a settled structure with those electrons localised in the gap. A DX centre isn't ruled out.", "These further numbers aren't settled. At a charge of 0 the search for a trapped electron found one that is bound by 0.74 eV, but without the electron that structure relaxes in PBEsol to 0.17 eV below the counted one at +1. The distortion that traps the electron costs 0.82 eV, so that its light would peak at 2.96 eV. With a calculated band mass of 1.4 free-electron masses, a hydrogen-like model would bind the electron at a charge of 0 by roughly 0.029 eV.", "These numbers aren't settled, and are only for information. With the Fermi level at the valence-band top, the formation energy came out at 1.48 eV or less at a charge of 0. A bound isn't a run's energy, but that of the next charge with a weakly bound carrier added.", "O₂ is taken as no richer than at 1000 K and 1 bar, and all else is at 0 K. With the Fermi level less than 3.01 eV above the valence-band top its energy is below zero, so it would form until it had pushed the Fermi level back."]}, "run_times": {"this_property": ["Our DFT code, r²SCAN single point (10 atoms, 4×4×4 k-mesh): 4 s on 4 vCPUs (Intel Xeon 6975P-C).", "Our DFT code, HSE06 single point (10 atoms, 4×4×4 k-mesh): 8 s on 16 vCPUs (Intel Xeon).", "Our DFT code, r²SCAN single point with band energies (10 atoms, 6×6×6 k-mesh, bands at 4 k-points): 6 s on 4 vCPUs (Intel Xeon 6975P-C).", "Our DFT code, r²SCAN DFPT Γ-point phonons, permittivity and Born charges with their ground state (10 atoms, 4×4×4 k-mesh, further k-points of its own for the field's response): 24 s on 4 vCPUs (AMD EPYC).", "pydefect, finite-size charge corrections, 13 runs: 2 to 3 s each on 4 vCPUs (AMD EPYC), summing to 30 s.", "Its runs, timed or not, include those on the perfect crystal, and any on an element, but not those behind its hull of competing phases."]}}